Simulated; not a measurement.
{"formula": "In6SnBi2", "space_group": "Amm2", "property": "relaxed structure and formation energy", "method": {"name": "r²SCAN+rVV10", "program": "dft"}, "notes": ["The values with spin–orbit coupling rest on a further run, with no atom moved. All the others leave it out.", "The hull is built from a list of measured and predicted phases of these elements, in the same method. Most of those were relaxed by a learned potential and then loosely by DFT, which in a few left the potential's cell as it was.", "Without spin–orbit coupling, which lowers free atoms of Tl, Pb, Bi and Po, the cohesive energy is too high.", "The states at the Fermi level are averaged over about 0.1 eV.", "A label such as In1 counts that element's sites, in the structure's order.", "The formation energy is relative to fcc In, grey Sn and rhombohedral Bi.", "Our list of phases has no other structure of this formula, so none was compared."], "values": {"formation_energy_eV_per_atom": 0.047, "energy_above_hull_meV_per_atom": 65, "cohesive_energy_eV_per_atom": 2.67, "band_gap_eV": 0.0, "states_at_fermi_level_per_eV_per_atom": 0.41, "unenhanced_sommerfeld_coefficient_mJ_per_K2_per_mol_of_atoms": 0.96, "density_g_per_cm3": 7.81, "volume_Å3_per_atom": 28.96, "magnetic_order": "none", "formation_energy_with_spin_orbit_eV_per_atom": 0.05, "band_gap_with_spin_orbit_eV": 0.0, "states_at_fermi_level_with_spin_orbit_per_eV_per_atom": 0.43, "dimensions_of_bonding": 3, "is_polar": true, "nearest_neighbours_Å": {"In–Sn": 3.03, "In–Bi": 3.07, "In–In": 3.18}, "neighbours": {"In1": "1 Sn at 3.06 Å, 2 In at 3.18 Å and 4 Bi at 3.51 Å", "In2": "2 Sn at 3.03 Å, 2 Bi at 3.08 Å and 4 In (2 at 3.18 and 2 at 3.48 Å)", "In3": "2 In at 3.24 Å, 4 Bi (2 at 3.28 and 2 at 3.30 Å) and 1 Sn at 3.53 Å", "In4": "2 Bi at 3.07 and 3.29 Å, 2 Sn at 3.13 Å and 3 In (2 at 3.24 and 1 at 3.48 Å)", "Sn": "9 In (7 at 3.03 to 3.13 and 2 at 3.53 Å)", "Bi": "9 In at 3.07 to 3.51 Å"}, "lowest_mixture_of_other_formulas": [{"formula": "InBi", "space_group": "F-43m", "share_of_atoms": 0.444, "formation_energy_eV_per_atom": -0.04, "structure_is_from": "the Materials Project"}, {"formula": "In", "share_of_atoms": 0.444}, {"formula": "Sn", "share_of_atoms": 0.111}], "energy_above_that_mixture_meV_per_atom": 65}, "structure": {"cell": {"a": 4.437, "b": 15.881, "c": 7.398}, "sites": [["In", "2a", 0, 0, 0], ["In", "2b", 0.5, 0, 0.3075], ["In", "4d", 0, 0.206, 0.4079], ["In", "4e", 0.5, 0.131, 0.6841], ["Sn", "2a", 0, 0, 0.5868], ["Bi", "4e", 0.5, 0.1661, 0.0925]], "relaxed_in": "r²SCAN+rVV10", "before_relaxation": {"source": "a calculated one from the Alexandria database", "space_group": "Amm2", "cell": {"a": 4.244, "b": 16, "c": 7.971}, "sites": [["In", "2a", 0, 0, 0], ["In", "2b", 0.5, 0, 0.3271], ["In", "4d", 0, 0.2016, 0.41], ["In", "4e", 0.5, 0.1384, 0.7071], ["Sn", "2a", 0, 0, 0.6045], ["Bi", "4e", 0.5, 0.162, 0.1018]]}}, "notes_on_the_results": {"notes": ["DFT reaches this structure both by itself and after a learned potential has taken the relaxation's first steps. No distortion of lower symmetry was looked for, except any that an order of spins or orbitals brings, so the crystal may be unstable against one.", "The InBi in the mixture lies 13 meV per atom below a measured form, which is in space group P4/nmm (COD 9008957).", "No lower state came from starting with parallel or opposed spins."], "on_the_method": {"known_error": "On compounds with a large volume per atom in our tests, it missed measured formation enthalpies by 0.06 eV per atom and volumes by 1.7% on average. Its competing phases and elements may have used any of our builds. Put on one zero, their energies agreed within 0.13 meV per atom in nine of ten, but about one magnetic run in fifty ended in another state."}}, "run_times": {"relaxation_and_ground_state": ["The learned potential PET-MAD, first guess at the structure, which DFT may not use (9 atoms): 14 s on 4 vCPUs (Intel Xeon).", "r²SCAN+rVV10 single point, 6 runs (9 atoms): from 12 s (128 k-points, light settings) to 35 s (120 k-points, spin-polarised, light settings) on 4 vCPUs, summing to 2.4 min.", "r²SCAN+rVV10 single point, 6 runs: from 5 s (9 atoms, 120 k-points, spin-polarised, light settings) to 21 s (9 atoms, 324 k-points) on 16 vCPUs, summing to 70 s.", "r²SCAN+rVV10 relaxation, 5 runs (9 atoms): from 5 s (60 k-points, 5 steps) to 53 s (324 k-points, 6 steps) on 16 vCPUs, summing to 2.1 min.", "r²SCAN+rVV10 single point with band energies (9 atoms, 168 k-points, bands at 160 k-points): 35 s on 16 vCPUs (Intel Xeon).", "r²SCAN+rVV10 single point with density of states (9 atoms, 64 k-points, 512-point k-mesh for the density of states): 8 s on 16 vCPUs (AMD EPYC).", "r²SCAN+rVV10+SOC single point with density of states (9 atoms, 64 k-points, 512-point k-mesh for the density of states): 23 s on 16 vCPUs (AMD EPYC).", "Together these used 80 vCPU-minutes."]}}